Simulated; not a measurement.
{"formula": "Y2SiI2", "space_group": "R-3m", "property": "spin–orbit splittings at the band edges", "method": {"name": "r²SCAN with spin–orbit coupling", "program": "dft", "known_error": "In our tests on 11 semiconductors with no atom heavier than tellurium, r²SCAN's split-off energies were typically 5% under the measured ones (in Carrier and Wei, arXiv:cond-mat/0403409), while its gaps are usually too narrow, and its spin splittings have had only one test against measurement (Sakano et al., arXiv:1205.3005)."}, "notes": ["The bands, and so the gap, were made self-consistent with spin–orbit coupling, with no atom moved.", "The crystal has an inversion, which with time reversal keeps every level twofold, so no band's spins are split.", "Coordinates of k are in the reciprocal axes of the conventional cell."], "caution": "Some of these results are doubtful; see the notes after them.", "structure": {"cell": {"a": 4.203, "c": 31.662}, "sites": [["Y", "6c", 0, 0, 0.3824], ["Si", "3a", 0, 0, 0], ["I", "6c", 0, 0, 0.221]], "relaxed_in": "r²SCAN+rVV10", "starting_structure": "a calculated one, made by putting other elements into a structure from the Materials Project or the Crystallography Open Database and relaxing it with the learned potential PET-OMat"}, "values": {"r²SCAN_gap_without_the_coupling_eV": 0.27, "r²SCAN_gap_with_the_coupling_eV": 0.19, "valence_top_at": "Γ", "conduction_bottom_at": "zone-boundary point k = (0.5, 0, 0.5)", "valence_spin_splitting_meV": 0, "valence_spin_splitting_coefficient_α_eV_Å": 0, "conduction_spin_splitting_meV": 0, "conduction_spin_splitting_coefficient_α_eV_Å": 0}, "ground_state": {"method": "r²SCAN+rVV10", "program": "dft", "energy_above_hull_meV_per_atom": 0, "magnetic_order": "none"}, "notes_on_the_results": {"notes": ["In so narrow a gap the coupling may have inverted the bands, which this calculation doesn't check.", "Without the coupling, neither edge is a threefold level that lies clear of the other bands, so no split-off energy is given.", "The remaining notes are on the crystal's structure and ground state.", "In r²SCAN+rVV10, a gap as narrow as this crystal's is often half the real one, or less."]}, "run_times": {"this_property": ["r²SCAN single point, 2 runs (5 atoms): 5 s (64 k-points) and 10 s (338 k-points) on 4 vCPUs (Intel Xeon).", "r²SCAN single point with band energies, 2 runs (5 atoms, 169 k-points): 8 s (bands at 8 k-points) and 16 s (bands at 89 k-points) on 4 vCPUs (Intel Xeon).", "r²SCAN+SOC single point with band energies (5 atoms, 100 k-points, with a search for the band edges over many further k-points): 5 s on 16 vCPUs (Intel Xeon).", "Together these used 3.9 vCPU-minutes."]}}